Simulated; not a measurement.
{"property": "XPS core-level shifts at a defect", "host": "silicon", "formula": "Si", "space_group": "Fd-3m", "defect": "In on a site of Si next to an interstitial Na", "symbol": "In_Si–Na_i(0)", "charge": 0, "series": ["Core-level shifts of In in silicon", "Core-level shifts of Na in silicon", "Core-level shifts of the host's atoms around a guest on a site of Si next to an interstitial Na in silicon"], "method": "Every value is calculated by DFT, and not measured, in the plane-wave PAW program VASP 6.6.1. The cell has 216 sites, on a lattice from r²SCAN in our DFT code, with one mean-value k-point, a cutoff of 320 eV, a finer grid for the density than usual and the PAW files In_d, Na_pv and Si_GW. The start is the lowest state of this charge in an earlier search of many sites, shapes and spins, in r²SCAN and HSE06. Its relaxation is in the meta-GGA r²SCAN, as a closed shell. That state's bonds, charges and core levels are used to choose at most three atoms, within 5.5 Å of the defect. On that structure, r²SCAN, the screened hybrid HSE06 and the GGA PBEsol give each one's binding energy as the difference of two total energies (ΔSCF), without and with a whole core hole. Its electron leaves the cell, the valence electrons relax, and the atoms and the other core electrons are held. The hole has no spin, and there is no spin–orbit coupling. Such an energy holds a constant of the PAW file, so only its shift is given, from a reference in the same supercell. Our own code aligns each cell with the perfect one by its far atoms' core levels, and takes out the potential of a charged defect's images, as Kumagai and Oba's point charges (Phys. Rev. B 89, 195205) in the crystal's calculated static permittivity. The warm-ups start from neutral atoms' density, which in a charged cell draws a harmless warning from VASP's mixer (BRMIX).", "definitions": "A positive shift is to a higher binding energy. It's that between two peaks of one sample, with one Fermi level, in the limit of few defects. A defect that moves the Fermi level also moves all the peaks together, which isn't counted. A charged defect's own potential is counted, with no screening by free carriers or by a nearby defect of the other sign. The initial-state part is from the Kohn–Sham core level in the ground state, and the screening part is the rest, which is negative where the electrons screen the hole better than at the reference. The final state is the one that an SCF with a closed shell reached, and there are no satellites, widths or intensities. Few atoms lie beside a dilute defect, so a shift doesn't show that its peak could be seen. A small v is a vacancy.", "lab_check": "This method missed its lab check, whose mark was a mean miss of 25%. On 36 shifts of a host's atom with one or two known bonds changed, r²SCAN's mean miss was 0.63 eV, or 56% of the measured shifts' mean size (59% in HSE06 and 52% in PBEsol). Of the 34 that were measured at 0.3 eV or more, it gave 33 the right sign and 1 almost no shift, but it gave the smaller shift of Si–H in silicon the wrong sign. All are lines of O, C, Si, Ge or As, so no metal's line was checked, and none was measured at a lone defect in a bulk crystal. They are of the same bond at a surface, at an interface or in a film, where its strain, screening and charge differ. Our shift was too large in 13 of the 14 where our defect was charged (mostly O–H), and too small in 15 of the 22 where it was neutral. On 6 shifts between two forms of a guest, mostly in heavily doped or implanted samples, r²SCAN's mean miss was 2.55 eV (89%), with every sign right. Most of that miss is from two shifts in SiO₂ between forms of opposite charge, which it made about 2.5 times too large.", "known_error": "In our tests in r²SCAN, a cell about twice as large moved 35 shifts at 16 charged defects by a mean 0.02 eV (1.5% of their mean size) and at most 0.08, and 12 shifts at 6 neutral ones by a mean 0.04 eV (6%) and at most 0.15, at a deep defect in silicon. A cutoff of 600 eV with harder PAW files for the light elements moved 20 shifts by a mean 0.01 eV (0.7%). Like atoms' core levels in the perfect cells differ by up to 0.04 eV, and mostly by under 0.01, so a shift of under 0.1 eV means little. Searching 61 defects again, with three times the random moves, found a lower state at 7 of their 183 stable charges (4%).", "notes": ["With one k-point, atoms that should be alike beside a deep defect in silicon can differ in their places and shifts, and the most shifted of them is the one given. ", "In our tests on a few gas molecules, the frozen core of this PAW file for Si made Si 2p shifts about 10% larger than all-electron ΔSCF's in PySCF with bonds to F or Cl, and about 20% with bonds to O."], "lines": [{"line": "In 3d", "atom": "In1", "which": "the defect's own In", "neighbours_in_r²SCAN": "4 Si at 2.45 to 2.61 Å and 1 Na at 2.59 Å", "against": "the line of In_Si(-1) in the same crystal", "shift_eV": {"r²SCAN": 0.58, "HSE06": 0.6, "PBEsol": 0.53}, "agreement_between_methods": "The three methods agree on the sign. They span 0.07 eV, or 12% of their mean size.", "parts_in_r²SCAN_eV": {"initial_state": 0.56, "screening": 0.02}, "alignment_and_images_included_in_r²SCAN_eV": 0.24, "reference_sites_in_r²SCAN": [{"neighbours": "4 Si at 2.52 Å"}]}, {"line": "Na 1s", "atom": "Na2", "which": "the defect's own Na", "neighbours_in_r²SCAN": "9 Si at 2.54 to 2.81 Å and 1 In at 2.59 Å", "against": "the line of Na_i(+1) in the same crystal", "shift_eV": {"r²SCAN": -0.46, "HSE06": -0.48, "PBEsol": -0.44}, "agreement_between_methods": "The three methods agree on the sign. They span 0.04 eV, or 9% of their mean size.", "parts_in_r²SCAN_eV": {"initial_state": -0.48, "screening": 0.02}, "alignment_and_images_included_in_r²SCAN_eV": -0.19, "reference_sites_in_r²SCAN": [{"neighbours": "10 Si at 2.50 to 2.78 Å"}]}, {"line": "Si 2p", "atom": "Si7", "which": "the Si whose bonds the defect changes most, or one of several such, which is on or near a site of its own, 2.6 Å from the nearest part of the defect", "neighbours_in_r²SCAN": "3 Si at 2.33 to 2.40 Å, 1 In at 2.61 Å and 1 Na at 2.81 Å", "against": "the line of Si in the perfect crystal", "shift_eV": {"r²SCAN": -0.44, "HSE06": -0.44, "PBEsol": -0.39}, "agreement_between_methods": "The three methods agree on the sign. They span 0.05 eV, or 12% of their mean size.", "parts_in_r²SCAN_eV": {"initial_state": -0.37, "screening": -0.07}, "alignment_and_images_included_in_r²SCAN_eV": 0.05, "reference_sites_in_r²SCAN": [{"neighbours": "4 Si at 2.36 Å"}]}], "structure_in_r²SCAN": {"shape": "One In lies on a 4-fold site of Si, with 4 Si at 2.45 to 2.61 Å and 1 Na at 2.59 Å. One Na lies between the sites, with 9 Si at 2.54 to 2.81 Å and 1 In at 2.59 Å. Those two atoms are 2.59 Å apart.", "largest_force_eV_per_Å": 0.03, "triplet_above_the_closed_shell_at_this_structure_and_k_point_eV": 1.03, "nearest_and_most_shifted_atoms": {"columns": "atom, x, y and z (Å from the defect's middle), and initial-state shift (eV; In 3d, Na 1s and Si 2p) from its own site in the perfect crystal, or for one of the defect's own atoms from its reference", "rows": ["In1 -0.748 -0.749 0.749 +0.56", "Na2 0.748 0.749 -0.749 -0.48", "Si3 -2.163 -2.163 2.163 -0.42", "Si4 -0.673 2.238 -2.238 +0.20", "Si5 2.238 2.238 0.673 +0.20", "Si6 2.238 -0.673 -2.237 +0.20", "Si7 0.852 -2.054 -0.852 -0.37", "Si8 0.852 0.852 2.054 -0.37", "Si9 -2.054 0.852 -0.852 -0.37", "Si10 0.774 3.546 -0.774 +0.19", "Si11 0.774 0.774 -3.546 +0.19", "Si12 3.546 0.774 -0.774 +0.19", "Si13 -0.601 -3.378 3.378 -0.07", "Si14 -3.378 -3.378 0.601 -0.07", "Si15 -3.378 -0.601 3.378 -0.07", "Si16 -0.577 -3.346 -2.164 -0.07"]}, "references": {"In_Si(-1)": "One In lies on a 4-fold site of Si, with 4 Si at 2.52 Å.", "Na_i(+1)": "One Na lies between the sites, with 10 Si at 2.50 to 2.78 Å."}, "primitive_cell_Å": ["0.0000 2.7221 -2.7221", "-2.7221 -2.7221 0.0000", "0.0000 2.7221 2.7221"], "supercell_matrix": [[-3, -6, -3], [-3, 0, 3], [-3, 0, -3]], "nearest_image_Å": 16.3}, "run_times": ["r²SCAN relaxation in VASP, with core levels and a triplet's single point, 3 runs (216 to 217 atoms): 602 to 1,149 s each on 16 vCPUs (AMD EPYC).", "r²SCAN relaxation of the perfect cell in VASP, with core levels (216 atoms): 389 s on 16 vCPUs (AMD EPYC).", "r²SCAN single point in VASP, and its Bader charges in critic2 (216 atoms): 1,097 s on 16 vCPUs (AMD EPYC).", "r²SCAN single points without a core hole and with each, in VASP, from a semilocal warm-up, 4 runs (216 to 217 atoms): 454 to 2,467 s each on 16 vCPUs (AMD EPYC).", "HSE06 single point without a core hole, in VASP, from a semilocal warm-up, 4 runs (216 to 217 atoms): 643 to 1,521 s each on 16 vCPUs (AMD EPYC, Intel Xeon).", "HSE06 single point with a core hole, in VASP, from a semilocal warm-up, 6 runs (216 to 217 atoms): 948 to 1,870 s each on 16 vCPUs (AMD EPYC, Intel Xeon).", "PBEsol single points without a core hole and with each, in VASP, from a semilocal warm-up, 4 runs (216 to 217 atoms): 262 to 2,523 s each on 16 vCPUs (AMD EPYC, Intel Xeon).", "PBEsol single point without a core hole, in VASP, from a semilocal warm-up (216 atoms): 176 s on 16 vCPUs (AMD EPYC)."]}